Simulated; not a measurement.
{"molecule": "GeH2(PH3)", "what": "The cross section and rate for the ionisation of dihydrido(phosphine)germanium by electrons, with its polarisability, in the gas", "formula": "H5GeP", "ligands": {"PH3": "phosphine"}, "about": "Each species is calculated as one molecule in vacuum, in its lowest form found. Molecules are chosen to fill series, and some have never been made.", "series": ["The ions of MH2(PH3), in the gas", "The ions of GeH2L (L neutral), in the gas"], "method": {"structure": "The lowest form found of the neutral, a singlet, from starts that the learned potential OrbMol-v2 proposed. It was relaxed in ωB97X-D3(BJ), in PySCF.", "cross_section": "The binary-encounter-Bethe (BEB) model of Kim and Rudd (Phys. Rev. A 50, 3954), a formula with no fitted constant, on the binding and kinetic energies of Hartree–Fock orbitals from PySCF 2.15.1. Those are in def2-TZVP. The level with the largest share (96%) of the orbital that ωB97X-D3(BJ)'s ion lacks is moved to ωB97M-V's vertical ionisation energy, as is any that lies above that, and the others keep Hartree–Fock's energies, which are often too deep. The rates depend strongly on those levels, so they're rougher than the peak. It's the total over all the ions that a collision gives, but leaves out excitation followed by autoionisation. Orbitals of like energies are listed together. Atoms beyond Ne have that basis uncontracted, and SBKJC core potentials, after Huo and Kim (Chem. Phys. Lett. 319, 576). Ionisation from those cores is left out.", "on_G₀W₀'s_levels": "The same sum, on ωB97X-D3(BJ)'s orbitals in that basis, with their binding energies from PySCF's G₀W₀ (density-fitted, by analytic continuation), and with no level moved. Each estimates a band of the photoelectron spectrum, without spin–orbit coupling, though beyond about 20 eV a real band often breaks up into satellites. Levels that DFT puts deeper than 40 eV only keep DFT's energies, and are marked so. A level's make-up is Löwdin's, in the free atoms' orbitals.", "dipole_and_polarisability": "ωB97M-V without its VV10 term, in PySCF, with all electrons in x2c-TZVPPall and diffuse functions. The polarisability is the electronic part alone, from the dipole in small static fields."}, "checks_against_measurements": ["On 13 measured peak cross sections of main-group molecules (etchants, CO2 and halides of Si, Ga, Ge and Sn), BEB on Hartree–Fock's levels is off by a mean of 1.54 Å² (20.6%), and it misses the limits that were set beforehand (20% in values, 50% in their differences, and 85% of those with the right sign). Its mean signed error is -9.8%, and its largest is 3.71 Å². Its differences between related molecules are 38% off, and 10 of the 11 that are clearly not zero have the right sign. On those 13, BEB on G₀W₀'s levels is off by 22.7%, and misses the limits too. On 7 more (alcohols, oxides of nitrogen and C2H2), which are too few to judge, the two are off by 12.5% and 20.6%, or 16.1% and 19.5% with a rough value for SiMe4.", "The rates, and the cross sections away from the peak, aren't checked.", "On 240 measured photoelectron bands up to 20 eV, of 50 small closed-shell molecules with no metal (matched in order), G₀W₀ is off by a mean of 0.24 eV (1.6%) and at most 1.0 eV, which passes the limit of 3% that was set beforehand. On 58 measured first bands of closed shells, many with heavy atoms, G₀W₀ is off by a mean of 0.15 eV (1.3%) and at most 0.5 eV, which passes the limit of 3% that was set beforehand. Radicals' aren't checked.", "On 16 measured polarisabilities (of hydrides, halides, three metallocenes and OsO4), ωB97M-V is off by a mean of 0.31 Å³ (3.6%), which passes the limit of 6% that was set beforehand, as do its trends. It had no case like this one, so this counts as unchecked."], "vertical_ionisation_energy_eV": {"ωB97M-V": 8.28, "PBE0-D3(BJ)": 8.22, "r²SCAN-D4": 8.23, "B2GP-PLYP-D3(BJ)": 8.23, "CCSD(T)": 8.32}, "Hartree–Fock_orbitals_[binding_eV,kinetic_eV,electrons]": [[8.2, 11.1, 2, "moved to the ionisation energy"], [11.2, 13.4, 2], [11.7, 15.3, 2], [15.8, 16.6, 4], [18.5, 9.4, 2], [24.9, 9.7, 2]], "BEB_cross_section_Å²": {"10 eV": 0.623, "12 eV": 1.45, "15 eV": 3.03, "20 eV": 5.37, "30 eV": 8.24, "50 eV": 9.8, "70 eV": 9.63, "100 eV": 8.78, "200 eV": 6.35, "500 eV": 3.46, "1000 eV": 2.04}, "its_peak": {"eV": 55, "Å²": 9.83}, "BEB_rate_coefficient_for_Maxwellian_electrons_m³_per_s": {"kT = 2 eV": {"value": 7.5e-16, "with_the_methods'_highest_and_lowest_ionisation_energies": [7.3e-16, 7.7e-16]}, "kT = 3 eV": {"value": 4.4e-15, "with_the_methods'_highest_and_lowest_ionisation_energies": [4.3e-15, 4.5e-15]}, "kT = 5 eV": {"value": 2.2e-14, "with_the_methods'_highest_and_lowest_ionisation_energies": [2.2e-14, 2.2e-14]}, "kT = 10 eV": {"value": 8.9e-14, "with_the_methods'_highest_and_lowest_ionisation_energies": [8.9e-14, 9e-14]}}, "on_G₀W₀'s_levels": {"G₀W₀_levels_[binding_eV,kinetic_eV,electrons,make-up]": [[8.3, 11.6, 2, "59% Ge 4p, 23% Ge 4s"], [10.8, 13.6, 2, "60% H 1s, 38% Ge 4p"], [11.3, 15.2, 2, "44% P 3p, 22% H 1s"], [15.0, 16.5, 4, "49% H 1s, 46% P 3p"], [16.8, 9.4, 2, "48% Ge 4s, 30% H 1s"], [22.3, 9.7, 2, "57% P 3s, 35% H 1s"]], "BEB_cross_section_Å²": {"10 eV": 0.608, "12 eV": 1.56, "15 eV": 3.2, "20 eV": 5.85, "30 eV": 8.93, "50 eV": 10.5, "70 eV": 10.3, "100 eV": 9.33, "200 eV": 6.71, "500 eV": 3.65, "1000 eV": 2.14}, "its_peak": {"eV": 54, "Å²": 10.5}, "BEB_rate_coefficient_for_Maxwellian_electrons_m³_per_s": {"kT = 2 eV": 7.8e-16, "kT = 3 eV": 4.7e-15, "kT = 5 eV": 2.3e-14, "kT = 10 eV": 9.6e-14}, "agreement": "Its first level, at 8.29 eV, is within 1% of ωB97M-V's vertical ionisation energy. Its peak is 7% above that on Hartree–Fock's levels, and its rate at kT = 3 eV is 6% above theirs."}, "in_ωB97M-V": {"dipole_moment_D": 3.43, "mean_polarisability_Å³": 10.6}, "atoms_in_ωB97X-D3(BJ)_Å": "Ge 0.000 0.000 0.000; H 0.954 0.459 -1.184; H -0.872 -0.930 -0.947; P -1.437 1.752 -0.801; H -2.738 1.770 -0.268; H -1.047 3.062 -0.476; H -1.749 1.940 -2.160", "run_times": ["ωB97X-D3(BJ) relaxations of a neutral species, with its vibrations, and its single points in four functionals and with spin–orbit coupling, and its ions at that structure, its Hartree–Fock orbitals and its dipole in small fields, in PySCF (7 atoms): 147 s on 4 vCPUs (Intel Xeon).", "ωB97X-D3(BJ) single points of a neutral and its cation, with the neutral's Hartree–Fock orbitals and G0W0 levels, in PySCF (7 atoms): 37 s on 4 vCPUs (Intel Xeon)."]}